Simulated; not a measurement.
{"formula": "ZnS", "space_group": "R3m", "property": "point defect", "of": {"defect": "interstitial Zn"}, "method": {"name": "HSE06 supercell at one k-point, with the atoms held where r²SCAN left them after a search in PBEsol, and corrected for its size", "program": "VASP 6.6.1, with our DFT code for the band gap and the permittivities, and pydefect 0.10.1 for the correction", "known_error": "This sort of defect wasn't checked systematically, but donors' levels deeper than 0.1 eV were 0.3 eV from measured ones on average, and anion vacancies' 0.5 eV."}, "notes": ["Charges from +2 to −4 were calculated, in a supercell of 70 atoms whose images lie 10.1 Å apart. There, at one k-point, VASP relaxed 18 defect structures with PBEsol, and then, with r²SCAN, the best at each charge that the defect held. A relaxation stops, often at its first step in the second functional, once it is predicted to gain under 4 meV more in the first or 8 meV in the second, and that gain is counted. One that runs out of steps may have up to 50 meV left. The size correction (after Kumagai and Oba) uses a static permittivity of 8.3 to 8.7 by axis.", "Each charge's spin was chosen in PBEsol, at a k-point that splits degenerate levels, so a higher one may be the true one. Only a few of its possible places were calculated, so a lower one may have been missed. Only the nearest neighbours are listed, so longer bonds may be left out.", "The remaining notes are on the crystal's structure and ground state.", "The gap in r²SCAN is typically 20 to 30% too narrow, by our tests."], "caution": "Some of these results are doubtful; see the notes after them.", "values": {"host_band_gap_eV": 3.42, "stable_charges": [2, 1, 0], "transition_levels": [{"charges": "+2/+1", "above_valence_band_eV": 2.33, "below_conduction_band_eV": 1.1}, {"charges": "+1/0", "above_valence_band_eV": 2.47, "below_conduction_band_eV": 0.95}]}, "structure": {"cell": {"a": 3.807, "c": 46.802}, "sites": [["Zn", "3a", 0, 0, 0], ["Zn", "3a", 0, 0, 0.1334], ["Zn", "3a", 0, 0, 0.2667], ["Zn", "3a", 0, 0, 0.4001], ["Zn", "3a", 0, 0, 0.5335], ["S", "3a", 0, 0, 0.0499], ["S", "3a", 0, 0, 0.1833], ["S", "3a", 0, 0, 0.3166], ["S", "3a", 0, 0, 0.45], ["S", "3a", 0, 0, 0.5834]], "relaxed_in": "r²SCAN", "starting_structure": "a measured one from the Crystallography Open Database"}, "ground_state": {"method": "r²SCAN", "program": "our DFT code", "energy_above_hull_meV_per_atom": 0, "magnetic_order": "none"}, "notes_on_the_results": {"notes": ["VASP then ran HSE06 on three of the defect's structures and on the perfect cell, with the atoms held. Those are the states that were stable in r²SCAN or might become so, and the hybrid hasn't tested any other charge. The valence-band top is the perfect cell's highest level, moved by r²SCAN's step from its k-point to the true top, and the gap of 3.4 eV is HSE06's by our DFT code.", "As the Fermi level rises through the gap, the defect's charge goes from +2 to +1, then 0. (+2/+1) lies 2.33 eV above the valence-band top and 1.10 eV below the conduction-band bottom. (+1/0) lies 2.47 eV above the valence-band top and 0.95 eV below the conduction-band bottom. No negative state was found to be stable in the gap.", "Counting from the valence-band top, the study from r²SCAN's energies, in the same gap, has (+2/+1) at 2.25 eV; (+1/0) at 2.36 eV.", "At a charge of +2, it has 4 S at 2.32 Å. At a charge of +1, with one unpaired electron and 47% of the atoms' spin on one Zn, it has 5 S at 2.49 to 3.04 Å and 6 Zn at 2.63 to 2.98 Å. At a charge of 0, it has 6 Zn at 2.53 to 2.93 Å and 3 S at 2.60 Å.", "The charge +1 is stable by only 0.07 eV, which is within this method's error, so it may not be stable at all. HSE06 often makes so wide a gap too narrow, by a few tenths of an eV or, in the widest, by over 2 eV, so levels may lie further from one edge or both than is given, and one just inside the true gap may be missed.", "Another form of this crystal is 2 meV per atom lower, so this one may be unstable to a distortion that this supercell can't hold."]}, "run_times": {"this_property": ["Our DFT code, r²SCAN single point (10 atoms, 64 k-points): 6 s on 4 vCPUs (Intel Xeon).", "Our DFT code, HSE06 single point (10 atoms, 64 k-points): 31 s on 16 vCPUs (Intel Xeon).", "Our DFT code, r²SCAN single point with band energies (10 atoms, 121 k-points, bands at 4 k-points): 17 s on 4 vCPUs (Intel Xeon).", "Our DFT code, r²SCAN DFPT Γ-point phonons, permittivity and Born charges with their ground state (10 atoms, 100 k-points, 240-point k-mesh for the field's response in a reduced basis): 8.2 min on 16 vCPUs (Intel Xeon).", "pydefect, finite-size charge corrections, 23 runs: 2 to 3 s each on 4 vCPUs (AMD EPYC), summing to 55 s.", "Its runs, timed or not, include those on the perfect crystal, and the semilocal search for the defect's structures."]}}